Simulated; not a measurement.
{"formula": "Mg3Ag2Al4", "space_group": "C2/m", "property": "relaxed structure and formation energy", "method": {"name": "r²SCAN", "program": "dft", "known_error": "On alloys and other crystals with few anions or none in our tests, it missed measured formation enthalpies by 0.05 eV per atom and volumes by 1.5% on average. Its competing phases and elements may have used any of our builds. Put on one zero, their energies agreed within 0.13 meV per atom in nine of ten, but about one magnetic run in fifty ended in another state."}, "notes": ["A learned potential took the relaxation's first steps, and DFT finished it. No distortion of lower symmetry was looked for, except any that an order of spins or orbitals brings, so the crystal may be unstable against one.", "The hull is built from a list of measured and predicted phases of these elements, in the same method. Most of those were relaxed by a learned potential and then loosely by DFT, which in a few left the potential's cell as it was.", "In our tests the cohesive energies of 22 transition metals missed by 0.4 eV per atom on average, and a compound carries its elements' errors in proportion.", "The states at the Fermi level are averaged over about 0.1 eV.", "A label such as Mg1 counts that element's sites, in the structure's order.", "The formation energy is relative to hcp Mg, fcc Ag and fcc Al.", "Our list of phases has no other structure of this formula, so none was compared."], "structure": {"cell": {"a": 17.182, "b": 3.011, "c": 7.09, "beta": 111.76}, "sites": [["Mg", "2a", 0, 0, 0], ["Mg", "4i", 0.1226, 0, 0.4403], ["Ag", "4i", 0.3489, 0, 0.8736], ["Al", "4i", 0.2841, 0, 0.1812], ["Al", "4i", 0.4513, 0, 0.2957]], "relaxed_in": "r²SCAN", "before_relaxation": {"source": "a calculated one from the Alexandria database", "space_group": "C2/m", "cell": {"a": 17.173, "b": 3.057, "c": 7.15, "beta": 111.97}, "sites": [["Mg", "2a", 0, 0, 0], ["Mg", "4i", 0.127, 0, 0.4434], ["Ag", "4i", 0.349, 0, 0.8738], ["Al", "4i", 0.2848, 0, 0.1803], ["Al", "4i", 0.4529, 0, 0.299]]}}, "values": {"formation_energy_eV_per_atom": 0.004, "energy_above_hull_meV_per_atom": 120, "cohesive_energy_eV_per_atom": 2.8, "band_gap_eV": 0.0, "states_at_fermi_level_per_eV_per_atom": 0.28, "unenhanced_sommerfeld_coefficient_mJ_per_K2_per_mol_of_atoms": 0.67, "density_g_per_cm3": 3.87, "volume_Å3_per_atom": 18.93, "magnetic_order": "none", "dimensions_of_bonding": 3, "is_polar": false, "nearest_neighbours_Å": {"Ag–Al": 2.64, "Al–Al": 2.68, "Mg–Ag": 2.84}, "neighbours": {"Mg1": "4 Ag at 2.84 Å, 4 Al at 2.94 Å and 4 Mg (2 at 3.01 and 2 at 3.05 Å) [cuboctahedron]", "Mg2": "2 Ag at 2.88 Å, 6 Al (2 at 2.97, 2 at 3.02 and 2 at 3.12 Å) and 3 Mg (2 at 3.01 and 1 at 3.05 Å)", "Ag": "4 Al (2 at 2.64, 1 at 2.79 and 1 at 2.85 Å), 4 Mg (2 at 2.84 and 2 at 2.88 Å) and 2 Ag at 3.01 Å", "Al1": "3 Ag (2 at 2.64 and 1 at 2.79 Å), 5 Al (1 at 2.68, 2 at 2.83 and 2 at 3.01 Å) and 2 Mg at 2.97 Å", "Al2": "4 Al (1 at 2.68, 1 at 2.76 and 2 at 3.01 Å), 1 Ag at 2.85 Å and 6 Mg (2 at 2.94, 2 at 3.02 and 2 at 3.12 Å)"}, "lowest_mixture_of_other_formulas": [{"formula": "Mg3Ag2Al", "space_group": "Fd-3m", "share_of_atoms": 0.667, "formation_energy_eV_per_atom": -0.174, "structure_is_by_analogy": true}, {"formula": "Al", "share_of_atoms": 0.333}], "energy_above_that_mixture_meV_per_atom": 120}, "notes_on_the_results": {"notes": ["No moments survive from a start with parallel spins.", "Its electrons could fill whole bands, but these overlap the next by at least 1.60 eV."]}, "run_times": {"relaxation_and_ground_state": ["The learned potential PET-MAD, first guess at the structure, which DFT may not use (9 atoms): 13 s on 4 vCPUs (AMD EPYC).", "r²SCAN single point, 2 runs (9 atoms): 12 s (64 k-points, spin-polarised) and 14 s (225 k-points, light settings) on 4 vCPUs (Intel Xeon).", "r²SCAN single point, 2 runs (9 atoms): 5 s (512 k-points) and 5 s (225 k-points, spin-polarised, light settings) on 16 vCPUs (AMD EPYC).", "r²SCAN relaxation, 2 runs (9 atoms): 5 s (240 k-points, 4 steps) and 11 s (512 k-points, 5 steps) on 16 vCPUs (AMD EPYC).", "r²SCAN single point with band energies (9 atoms, 320 k-points, bands at 414 k-points): 16 s on 16 vCPUs (Intel Xeon).", "Together these used 14 vCPU-minutes."]}}